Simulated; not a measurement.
{"material": "TlS", "space_group": "R-3m (166)", "method": "Plane-wave PAW DFT in our DFT code, on a perfect, fully ordered crystal, which may really be disordered, or stable only at another pressure or temperature. The main method, r²SCAN, relaxed it at 0 K within its space group, and searched its primitive cell for a lower electronic or magnetic state. Its Fermi surface is in r²SCAN, PBEsol, LAK (the meta-GGA of Lebeda, Aschebrock and Kümmel), HSE06 and r²SCAN with spin–orbit coupling, all from that structure and any moments, with no further search. Spin–orbit coupling is left out unless it's named. The interpolated bands were cut into sheets at a row of energies, for a thermal mean at 295 K, and Chambers's formula was summed over the electrons' semiclassical orbits on them, without magnetic breakdown. Except in any section on phonons, the scattering isn't calculated. Every state is assumed to have either the same mean free path λ or the same relaxation time, whose size then cancels from the weak-field Hall coefficient.", "definitions": "The Hall tensor R is that of E = (R B) × J, and is negative for electrons. Its mean is a third of its trace. The Hall density is 1/|eR|, from that mean, and counts the carriers only for a single round pocket. ρλ is the resistivity times an equal path, and its mean is that of the mean conductivity. The Hall mobility is the size of the mean R over the mean resistivity, so in an anisotropic metal it mixes directions. It's left out where the anisotropy is extreme, or puts it above the mobility for every choice of axes. The ballistic conductance is per area of the named plane. x lies along a, y in the plane of a and b, and z at right angles to both.", "tests": "Our tests, as shares of a Hall tensor's largest component (or of 0.5e-10 m³/C, if that is more), for assumed scattering: in the main method, finer meshes and sheets moved about 4,000 metals' tensors at 0 K by a median 0.3%, about one in 100 by over 10%, and the worst by 56%. Our own sum over the triangles stands in for the orbits where the usual sheets failed, where ρλ differs over tenfold between directions, or where the tensors at 0 and 295 K lie very far apart. In PBEsol, VASP with BoltzTraP2 repeated 131 cells of up to 8 atoms within a median 2.5% for equal paths and 5% for equal times, though a tenth were over about 20% off, and the worst 73%. The finer settings moved the mean transverse magnetoresistance at 100 T nm by a median 0.3% of itself and up to 20%, where it's over 0.001%. HSE06's k-mesh is twice as coarse as the others', and neither it nor the phonons' meshes were tested.", "lab_check": "Our Hall coefficients missed their lab check, which was fixed beforehand for equal paths. In 15 nonmagnetic compounds at room temperature, two of them silicides and none an aluminide, the main method's differed from the measured ones by a median 59%, with one sign wrong, and 5 of 14 elements' signs were wrong too. For equal times the compounds' differed by 57%, with no sign wrong. With the phonons' own scattering they differed by 39%, with no sign wrong, in the 14 that gave a value. Most of the measurements are of films or were read off figures, and three doubtful ones were left out. Other studies of three of our worst misses, which we looked for only afterwards, differ from those used by up to tenfold and lie nearer to ours, so these figures may overstate our errors up to twofold.", "doubts": ["Dispersion may matter to its structure, and was left out, so any weakly bound layers or chains may lie too far apart.", "Some of these results are doubtful; see the notes after them."], "with_the_phonons'_scattering": {"method": "The linearised Boltzmann equation was solved at 295 K, at each functional's own 0 K lattice and without spin–orbit coupling, with harmonic phonons and their couplings from density-functional perturbation theory. It leaves out thermal expansion, anharmonicity, defects and all other scattering. The mean free path is ρλ over the resistivity, averaged over three axes.", "doubts": ["Some of these results are doubtful; see the notes after them."], "by_method": {"r²SCAN": {"Hall_coefficient_1e-10_m3_C": {"field along a": -544.0, "field along c": -698.0, "mean": -595.0}, "resistivity_uohm_cm": {"along a": 557.0, "along c": 156.0, "mean": 300.0}, "mean_free_path_nm": 10.2, "Hall_mobility_cm2_V_s": 200.0, "cell_lengths_A": [3.998, 3.998, 21.923]}, "PBEsol": {"Hall_coefficient_1e-10_m3_C": {"field along a": -36.0, "field along c": -22.9, "mean": -31.6}, "resistivity_uohm_cm": {"along a": 118.0, "along c": 42.4, "mean": 74.2}, "mean_free_path_nm": 8.03, "Hall_mobility_cm2_V_s": 43.0, "cell_lengths_A": [3.992, 3.992, 20.922]}, "RPBE": {"Hall_coefficient_1e-10_m3_C": {"field along a": -718.0, "field along c": -1010.0, "mean": -814.0}, "resistivity_uohm_cm": {"along a": 866.0, "along c": 241.0, "mean": 464.0}, "mean_free_path_nm": 8.93, "Hall_mobility_cm2_V_s": 180.0, "cell_lengths_A": [4.117, 4.117, 22.449]}}, "the_resistivity's_lab_check": "This method missed its lab check. At room temperature the main method differed from the measured phonon-limited resistivities of 10 compounds by a factor of 1.6 on average (7 too low). Studies of one compound can differ by 70%. It differed from 16 less certain values, most of which include defects' resistance, by a factor of 1.9 on average (15 too low).", "notes_on_the_results": {"doubts": ["In RPBE the resistivity hadn't converged with the scattering's mesh."]}}, "Hall_coefficient_at_295_K_for_assumed_scattering_1e-10_m3_C": {"r²SCAN": {"equal_mean_free_paths": {"field along a": -119.0, "field along c": -418.0, "mean": -219.0}, "equal_relaxation_times": {"field along a": -423.0, "field along c": -605.0, "mean": -484.0}}, "PBEsol": {"equal_mean_free_paths": {"field along a": -34.7, "field along c": -71.8, "mean": -47.1}, "equal_relaxation_times": {"field along a": -124.0, "field along c": -146.0, "mean": -131.0}}, "r²SCAN with spin–orbit coupling": {"equal_mean_free_paths": {"field along a": -94.4, "field along c": -338.0, "mean": -175.0}, "equal_relaxation_times": {"field along a": -358.0, "field along c": -505.0, "mean": -407.0}}}, "no_result": {"LAK": "It has a gap, or at least no Fermi surface that could be resolved at 0 K.", "HSE06": "It has a gap, or at least no Fermi surface that could be resolved at 0 K."}, "its_mean_for_equal_paths": {"sign": "All 3 methods with a value have it negative, though they share that assumption.", "range_across_methods_1e-10_m3_C": 172.0, "as_percent_of_their_mean_size": 120.0}, "from_that_mean": {"r²SCAN": {"sign": "as of electrons", "Hall_density_1e22_per_cm3": 0.0286, "Hall_density_per_atom": 0.00723, "Hall_mobility_for_each_nm_of_path_cm2_V_s": 7.09}, "PBEsol": {"sign": "as of electrons", "Hall_density_1e22_per_cm3": 0.133, "Hall_density_per_atom": 0.0335, "Hall_mobility_for_each_nm_of_path_cm2_V_s": 3.62}, "r²SCAN with spin–orbit coupling": {"sign": "as of electrons", "Hall_density_1e22_per_cm3": 0.0356, "Hall_density_per_atom": 0.009, "Hall_mobility_for_each_nm_of_path_cm2_V_s": 6.39}}, "by_band_in_r²SCAN_for_equal_paths": {"about": "The bands near the Fermi level, upwards in energy, but for those with next to no part. Two that a screw axis sticks together on a face of the zone count as one.", "bands": [{"percent_of_the_conductivity": 49.5, "part_of_the_mean_Hall_coefficient_1e-10_m3_C": 186.0}, {"percent_of_the_conductivity": 50.5, "part_of_the_mean_Hall_coefficient_1e-10_m3_C": -405.0}]}, "magnetoresistance": {"about": "The rise of the resistivity in a field, in % and to no finer than 0.001, for equal paths. It depends only on the field times the path. A mean is over fields and currents along x, y and z. These values have no lab check.", "transverse_mean": {"r²SCAN": {"100 T nm": 3.9, "1000 T nm": 210.0}, "PBEsol": {"100 T nm": 1.9, "1000 T nm": 120.0}, "r²SCAN with spin–orbit coupling": {"100 T nm": 3.6, "1000 T nm": 190.0}}, "longitudinal_mean": {"r²SCAN": {"100 T nm": 0.8, "1000 T nm": 11.0}, "PBEsol": {"100 T nm": 0.45, "1000 T nm": 11.0}, "r²SCAN with spin–orbit coupling": {"100 T nm": 0.78, "1000 T nm": 11.0}}, "in_r²SCAN_at_100_T_nm": {"field along x": {"current along x": 1.2, "current along y": 6.3, "current along z": 4.2}, "field along y": {"current along x": 6.3, "current along y": 1.2, "current along z": 4.2}, "field along z": {"current along x": 1.1, "current along y": 1.1, "current along z": 0.067}}}, "Fermi_surface": {"r²SCAN": {"rho_lambda_1e-16_ohm_m2": {"along a": 570.0, "along c": 161.0, "mean": 308.0}, "mean_speed_1e5_m_s": 3.72, "ballistic_conductance_1e15_S_m2": {"(0001)": 0.0363, "(10-10)": 0.0159, "(11-20)": 0.0157, "(10-11)": 0.0166}}, "PBEsol": {"rho_lambda_1e-16_ohm_m2": {"along a": 217.0, "along c": 72.2, "mean": 130.0}, "mean_speed_1e5_m_s": 5.11, "ballistic_conductance_1e15_S_m2": {"(0001)": 0.0826, "(10-10)": 0.041, "(11-20)": 0.0403, "(10-11)": 0.0416}}, "r²SCAN with spin–orbit coupling": {"rho_lambda_1e-16_ohm_m2": {"along a": 502.0, "along c": 144.0, "mean": 274.0}, "mean_speed_1e5_m_s": 3.8, "ballistic_conductance_1e15_S_m2": {"(0001)": 0.0406, "(10-10)": 0.0181, "(11-20)": 0.0178, "(10-11)": 0.0187}}}, "at_0_K": {"Hall_coefficient_1e-10_m3_C": {"r²SCAN": {"equal_mean_free_paths": {"field along a": -2.82, "field along c": -472.0, "mean": -159.0}, "equal_relaxation_times": {"field along a": -470.0, "field along c": -806.0, "mean": -582.0}}, "PBEsol": {"equal_mean_free_paths": {"field along a": -34.0, "field along c": -74.7, "mean": -47.6}, "equal_relaxation_times": {"field along a": -124.0, "field along c": -156.0, "mean": -135.0}}, "LAK": "It has a gap, or at least no Fermi surface that could be resolved at 0 K.", "HSE06": "It has a gap, or at least no Fermi surface that could be resolved at 0 K.", "r²SCAN with spin–orbit coupling": {"equal_mean_free_paths": {"field along a": -15.7, "field along c": -370.0, "mean": -134.0}, "equal_relaxation_times": {"field along a": -383.0, "field along c": -643.0, "mean": -470.0}}}, "largest_change_of_a_component_with_finer_meshes_and_sheets_in_r²SCAN": {"equal_mean_free_paths": {"1e-10_m3_C": 2.2, "percent_of_the_largest_component": 0.5}, "equal_relaxation_times": {"1e-10_m3_C": 1.2, "percent_of_the_largest_component": 0.1}}}, "copper_calculated_likewise": {"Hall_coefficient_at_295_K_1e-10_m3_C": {"with_the_phonons'_scattering": {"r²SCAN": -0.399, "PBEsol": -0.389, "RPBE": -0.477}, "equal_mean_free_paths": {"r²SCAN": -0.357, "PBEsol": -0.358, "LAK": -0.35, "HSE06": -0.375}, "equal_relaxation_times": {"r²SCAN": -0.452, "PBEsol": -0.453, "LAK": -0.444, "HSE06": -0.472}}, "transverse_magnetoresistance_at_100_T_nm_percent": {"r²SCAN": 0.027, "PBEsol": 0.027, "LAK": 0.027, "HSE06": 0.028}}, "structure_in_r²SCAN": {"conventional_cell": {"lengths_A": [3.9984, 3.9984, 21.923], "angles_deg": [90.0, 90.0, 120.0]}, "primitive_vectors_A": [[1.9992, 1.1542, 7.3077], [-1.9992, 1.1542, 7.3077], [0.0, -2.3085, 7.3077]], "fractional_sites": [["Tl", 0.0, 0.0, 0.0], ["Tl", 0.5, 0.5, 0.5], ["S", 0.2351, 0.2351, 0.2351], ["S", 0.7649, 0.7649, 0.7649]]}, "notes_on_the_results": {"doubts": ["In r²SCAN and r²SCAN with spin–orbit coupling its Fermi surface is small, so a slight shift of its bands or slight doping could change these values greatly.", "It has a gap, or nearly one, in LAK and HSE06, so it may be no metal. A hybrid's coarse mesh can open a false gap.", "In r²SCAN its ρλ differs 3.6-fold between directions, so a polycrystal's Hall coefficient can lie far from this mean."]}, "run_times": ["r²SCAN relaxation of the crystal, with a search for lower electronic states, in our DFT code (4 atoms): 96 s on 32 vCPUs (AMD EPYC 9755).", "r²SCAN Fermi sheets at 295 K, with their orbits in a magnetic field, in our DFT code (4 atoms): 32 s on 16 vCPUs (AMD EPYC).", "r²SCAN Fermi sheets at 0 K, with their orbits in a magnetic field, in our DFT code, 2 runs (4 atoms): 14 to 23 s each on 16 vCPUs (AMD EPYC, Intel Xeon).", "PBEsol Fermi sheets at 295 K, with their orbits in a magnetic field, in our DFT code (4 atoms): 24 s on 16 vCPUs (AMD EPYC).", "PBEsol Fermi sheets at 0 K, with their orbits in a magnetic field, in our DFT code (4 atoms): 22 s on 16 vCPUs (Intel Xeon).", "LAK Fermi sheets at 295 K, with their orbits in a magnetic field, in our DFT code (4 atoms): 36 s on 16 vCPUs (AMD EPYC 9755).", "LAK Fermi sheets at 0 K, with their orbits in a magnetic field, in our DFT code (4 atoms): 11 s on 16 vCPUs (AMD EPYC).", "HSE06 Fermi sheets at 295 K, with their orbits in a magnetic field, in our DFT code (4 atoms): 28 s on 16 vCPUs (AMD EPYC).", "HSE06 Fermi sheets at 0 K, with their orbits in a magnetic field, in our DFT code (4 atoms): 30 s on 16 vCPUs (Intel Xeon).", "r²SCAN with spin–orbit coupling Fermi sheets at 295 K, with their orbits in a magnetic field, in our DFT code (4 atoms): 91 s on 16 vCPUs (Intel Xeon).", "r²SCAN with spin–orbit coupling Fermi sheets at 0 K, with their orbits in a magnetic field, in our DFT code (4 atoms): 24 s on 16 vCPUs (AMD EPYC).", "r²SCAN phonons and their Hall coefficient, in our DFT code (4 atoms): 8,696 s on 32 vCPUs (Intel Xeon).", "PBEsol relaxation of the crystal, with a search for lower electronic states, in our DFT code (4 atoms): 59 s on 32 vCPUs (AMD EPYC 9755).", "PBEsol phonons and their Hall coefficient, in our DFT code (4 atoms): 779 s on 32 vCPUs (Intel Xeon).", "RPBE relaxation of the crystal, with a search for lower electronic states, in our DFT code (4 atoms): 66 s on 32 vCPUs (AMD EPYC 9755).", "RPBE phonons and their Hall coefficient, in our DFT code (4 atoms): 7,792 s on 32 vCPUs (AMD EPYC)."]}